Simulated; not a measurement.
{"formula": "CsWSbO6", "space_group": "Ima2", "property": "refractive index and optical absorption", "method": {"name": "r²SCAN by independent particles, moved to HSE06's gap, without excitons, local fields, phonons or spin–orbit coupling", "program": "dft", "known_error": "In our tests on 54 crystals with direct gaps over 1.2 eV, it missed the refractive index measured below the gap by 3% on average, while Abbe numbers were about a quarter too high, and absorption near the edge was often only half the measured."}, "notes": ["If p, d or f levels of W and Sb form a band edge, spin–orbit coupling mixes them, which can brighten a weak or forbidden transition, though not one that parity forbids, and can shrink the spread between polarisations.", "The onsets share the error of HSE06's gap. In our tests on 35 oxides of early transition metals to which it gave over 4 eV, HSE06's gap was always wider than the measured one, mostly an edge of absorption, by 1.0 eV on average.", "Coordinates of k are in the reciprocal axes of the conventional cell.", "The remaining notes are on the crystal's structure and ground state.", "In a wide-gap oxide of Ti, V, Nb, Ta, Mo or W, the gap in r²SCAN is typically 0 to 15% below the measured edge of absorption, by our tests."], "caution": "Some of these results are doubtful; see the notes after them.", "structure": {"cell": {"a": 7.213, "b": 10.262, "c": 7.44}, "sites": [["Cs", "4b", 0.25, 0.1276, 0], ["W", "4b", 0.25, 0.7418, 0.2639], ["Sb", "4a", 0, 0, 0.4866], ["O", "4b", 0.25, 0.0733, 0.4859], ["O", "4b", 0.25, 0.6862, 0.4914], ["O", "8c", 0.0644, 0.6272, 0.1773], ["O", "8c", 0.0642, 0.6293, 0.7988]], "relaxed_in": "r²SCAN", "starting_structure": "a calculated one from the Materials Project"}, "values": {"refractive_index_at_long_wavelengths": 1.99, "electronic_permittivity": 3.96, "refractive_index_at_589_nm": 2.04, "refractive_index_at_589_nm_by_polarisation": {"along a": 2.03, "along b": 2.07, "along c": 2.03}, "birefringence_at_long_wavelengths": 0.036, "birefringence_at_589_nm": 0.046, "abbe_number": 25, "onset_of_direct_absorption_at_1_per_μm_eV": 4.62, "onset_above_band_gap_eV": 0.26, "onset_of_direct_absorption_at_10_per_μm_eV": 4.81, "direct_absorption_at_589_nm_per_μm": 0, "efficiency_of_an_ideal_solar_cell_0.5_μm_thick_by_direct_absorption_percent": 0.0}, "ground_state": {"method": "r²SCAN", "program": "dft", "energy_above_hull_meV_per_atom": 0, "magnetic_order": "none"}, "notes_on_the_results": {"notes": ["Every transition is moved up by 1.05 eV, which makes the least direct gap 4.62 eV, as in HSE06. The band gap in HSE06 is 4.37 eV, and without phonons nothing is absorbed between the two.", "The transition across r²SCAN's least direct gap, at a point near k = (0.5, 0, 0), is weak: its Kane energy 2|p|²/m is 0.05 eV, as a mean over polarisations (0.01 along a, 0.00 along b and 0.14 along c). The first transition at that point whose mean Kane energy is 1 eV or more lies 1.44 eV higher.", "Some polarisation reaches 1 per μm at 4.62 eV, and at 4.73 eV all of them do, a spread of 0.11 eV. By axis, it is first reached at 4.73 eV along a, 4.67 eV along b and 4.62 eV along c.", "Up to 12 eV, the mean ε₂, smoothed by 0.1 eV, has peaks of 6.1 at 6.0 eV and 3.3 at 11.2 eV.", "Spin–orbit coupling, which is left out, narrows the least direct gap by 0.13 eV, and may move the onsets by as much."]}, "run_times": {"this_property": ["HSE06 single point with band energies (18 atoms, 3×3×3 k-mesh, bands at 7 k-points): 21 s on 16 vCPUs (AMD EPYC).", "r²SCAN single point with independent-particle optics (18 atoms, 72 k-points, 36-point k-mesh for the optics, 142 bands, k·p interpolation between the k-points): 53 s on 4 vCPUs (Intel Xeon).", "r²SCAN single point with independent-particle optics (18 atoms, 72 k-points, 1 k-point for the optics, 43 empty bands): 29 s on 4 vCPUs (Intel Xeon).", "Together these used 11 vCPU-minutes."]}}